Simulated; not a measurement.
{"fragment": "SiFN(CH3)2", "formula": "SiC2H6NF", "face": "CsCl-type RuSi(110)", "about": "Part of a network of reactions for the thermal atomic layer deposition of RuSi on itself. The slab was cut from the crystal at rev-vdW-DF2's lattice (a = 2.931 Å), and is 6.3 Å thick, with its lowest 50% of atoms held and Ru and Si outermost. In rev-vdW-DF2 it had the lowest surface energy of 8 endings of 5 low-index faces that aren't polar, each in its smallest cell, at chemical potentials midway between those of the film's equilibria with its two neighbouring solids. In rev-vdW-DF2's tests of this slab with Cl, CO and an adatom, a finer k-mesh than the energies' moved an energy of adsorption by up to 0.03 eV (1.5%), a wider cell (where the site was the same) by 0.02 eV (1.1%), and more held layers by 0.04 eV (2.2%), where the percentages are of those energies' mean size. The film is taken to be this form of the crystal, though it may grow in another, or be amorphous.", "method": "Plane-wave PAW DFT. rev-vdW-DF2 made the structures and vibrations, from starts that learned potentials proposed, and r²SCAN+rVV10, optB88-vdW and RPBE are single points on those structures. optB88-vdW is close kin to rev-vdW-DF2, so their agreement shows little, and RPBE has no dispersion, so it binds large fragments too weakly. A star marks what is adsorbed. Each fragment is alone in its cell on a clean face, where a film that grows is crowded and rough. Energies are electronic, with no zero-point energy unless they say so. The slab is Ru32Si32, with its lowest 32 atoms held, in a cell of 0.97 nm² by 25 Å, with a dipole correction. Its k-mesh is 2×2 shifted for structures and 3×3 for energies, which are extrapolated from a Gaussian smearing of 0.2 eV. Each energy had a search for lower electronic states. rev-vdW-DF2's also tested for a magnet, and the other methods have spin only where it found one. Free molecules and solids were relaxed in rev-vdW-DF2 too, in cells and meshes of their own, and each method has one cutoff for them and the slab. Atoms count as bonded within 1.22 times the sum of their covalent radii plus 0.1 Å, and hollows of different stacking aren't told apart. Wavenumbers are with the slab held still, so by the reduced mass the stretch of a bond to one of its atoms is too low, by up to about half where that atom is much the lighter.", "search": "The learned potential PET-MAD relaxed 112 starts, which were made by docking it at random sites. It then tried 96 changes to the lowest. Another learned potential relaxed 144 more starts. DFT relaxed 5 of the proposed structures.", "known_errors": ["Against 9 binding energies of H, O and small molecules on Ru, Rh and Ir, derived from measurements, the mean absolute error was 0.33 eV (29% of the mean size) in rev-vdW-DF2, 0.49 (43%) in r²SCAN+rVV10, 0.33 (29%) in optB88-vdW and 0.29 (25%) in RPBE. In rev-vdW-DF2, all of them were too strong. RPBE's error is mostly that of NH₃ and two alkanes, which it binds too weakly or not at all. In rev-vdW-DF2, 7 differences between them of over 0.2 eV (0.61 on average) were 25% off, and 100% had the right sign. So rev-vdW-DF2 missed our pass mark (0.2 eV and 25%, with differences under 50% off and 85% right in sign). Trends between faces are barely tested. No measured case had a halogen, a precursor or a large ligand, or was on Mo or a compound.", "A random 75 early fragments were searched again, about three times as hard and from another seed. In rev-vdW-DF2 that found a state over 0.1 eV lower (3% of a mean formation energy) in 6 of them, by at most 0.8 eV. The larger ones among them had had about 50 to 65 starts on PET-MAD, where later ones have 112."], "formation_energy_eV": {"reaction": "2 CH4(g) + NH3(g) + SiH4(g) + HF(g) → SiFN(CH3)2* + 5 H2(g)", "rev-vdW-DF2": -1.23, "r²SCAN+rVV10": -1.08, "optB88-vdW": -1.28, "RPBE": 0.39, "range": "1.67 eV, 168% of their mean size (0.20 eV without RPBE)", "signs": "differ, but only by RPBE's"}, "in_rev-vdW-DF2": {"bonded": "N to 1 Si; Si to 2 Ru and 2 Si", "bonds_to_the_slab_Å": {"N5–Si(s)": [2.04], "Si10–Ru(s)": [2.37, 2.37], "Si10–Si(s)": [2.58, 2.9]}, "own_bonds_Å": {"C1–N5": 1.48, "N5–C6": 1.48, "N5–Si10": 1.86, "Si10–F11": 1.62}, "bader_charge_e": 0.07, "bader_charges_e": {"C1": 0.28, "N5": -1.49, "C6": 0.28, "Si10": 1.7, "F11": -0.86}, "work_function_eV": {"clean": 5.14, "with_it": 4.44}, "d_band_centre_of_the_bonded_atoms_when_clean_eV": -1.33, "largest_move_of_a_slab_atom_Å": 0.46, "wavenumbers_cm-1": "94 96 101 150 164 197 218 245 245 269 329 392 476 552 824 882 1005 1071 1098 1141 1205 1377 1405 1417 1430 1437 1449 2920 2923 2994 2995 3024 3026", "poses_and_their_eV_above_it_on_the_structures_mesh": [["N to 1 Si; Si to 2 Ru and 2 Si", 0.0], ["Si to 2 Ru and 1 Si", 0.21], ["N to 1 Ru; Si to 2 Ru and 1 Si", 0.29]], "structure_Å": "C1 0.00 0.00 3.15; H2 -0.29 0.14 4.21; H3 0.17 0.98 2.69; H4 0.93 -0.59 3.10; N5 -1.08 -0.72 2.43; C6 -1.40 -1.97 3.15; H7 -0.53 -2.66 3.10; H8 -1.62 -1.75 4.21; H9 -2.26 -2.46 2.69; Si10 -2.51 0.30 1.83; F11 -3.22 0.80 3.20; Si(s) -0.73 -0.96 0.44; Si(s) -4.30 1.56 -0.08; Ru(s) -1.70 1.48 -0.06; Ru(s) -3.36 -0.87 -0.06"}, "run_times": ["a search for a fragment's poses with the learned potential PET-MAD (75 atoms): 479 s on 16 vCPUs (Intel Xeon).", "relaxations with a learned potential, and not DFT (75 atoms): 16 s on one shared H100.", "rev-vdW-DF2 relaxation of a slab, 6 runs (64 to 75 atoms): 22 to 437 s each on 16 vCPUs (AMD EPYC, Intel Xeon).", "rev-vdW-DF2 single point on a slab, with a search for lower electronic states, 3 runs (64 to 75 atoms): 13 to 325 s each on 16 vCPUs (AMD EPYC, Intel Xeon).", "r²SCAN+rVV10 single point on a slab, with a search for lower electronic states, 2 runs (64 to 75 atoms): 79 to 103 s each on 16 vCPUs (AMD EPYC).", "optB88-vdW single point on a slab, with a search for lower electronic states, 2 runs (64 to 75 atoms): 22 to 38 s each on 16 vCPUs (AMD EPYC).", "RPBE single point on a slab, with a search for lower electronic states, 2 runs (64 to 75 atoms): 19 to 25 s each on 16 vCPUs (AMD EPYC).", "rev-vdW-DF2 force constants of an adsorbate by finite differences in the DFT code, 2 runs (75 atoms): 338 to 371 s each on 16 vCPUs (AMD EPYC)."]}